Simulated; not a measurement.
{"formula": "KNpBr6", "space_group": "C2/m", "property": "band gap", "method": {"name": "HSE06, without phonons or spin–orbit coupling", "program": "dft", "known_error": "We have no test on such magnets, and in our tests on four magnetic dioxides of actinides HSE06 missed the measured gap by 0.3 eV on average."}, "notes": ["Whether the gap is direct is judged in the zone of the magnetic cell, which is twice as large as the crystal's primitive cell and folds its bands.", "Spin–orbit coupling, which is left out, splits a partly filled f shell, and may change this gap markedly.", "The remaining notes are on the crystal's structure and ground state.", "A partly filled 5f shell has several states in r²SCAN, and a calculation can end in one that is up to 0.1 eV per atom above the lowest, with another gap and another ranking of the magnetic orders.", "The ground state's moments on neptunium are the spins alone, without the orbital moments that spin–orbit coupling brings. The real moments on neptunium, and their order, may be quite different, or they may vanish.", "r²SCAN puts the filled 5f levels of neptunium too high and the empty ones too low, so the real gap may be much wider than r²SCAN's, as it was by 1.5 to 2 eV in our tests of three dioxides.", "r²SCAN+rVV10 can choose the wrong magnetic order, or give one to a crystal that really has none."], "caution": "The crystal's structure or ground state is in some doubt; see the notes after the results.", "values": {"band_gap_eV": 1.81, "gap_type": "indirect", "least_direct_gap_eV": 1.88, "band_gap_with_spin_orbit_eV": null}, "structure": {"cell": {"a": 8.018, "b": 11.042, "c": 6.703, "beta": 104.28}, "sites": [["K", "2a", 0, 0, 0], ["Np", "2d", 0, 0.5, 0.5], ["Br", "4i", 0.2233, 0, 0.6552], ["Br", "8j", 0.1513, 0.3299, 0.7698]], "relaxed_in": "r²SCAN+rVV10", "starting_structure": "a calculated one from the Alexandria database"}, "ground_state": {"method": "r²SCAN+rVV10", "program": "dft", "energy_above_hull_meV_per_atom": 61, "band_gap_eV": 0.77, "band_gap_with_spin_orbit_eV": 0.53, "magnetic_order": "antiferromagnetic", "kind_of_order_is_decided_in_this_method": false}, "notes_on_the_results": {"notes": ["HSE06 with spin–orbit coupling isn't set up here for magnets. The change that the coupling makes in r²SCAN+rVV10 would leave a gap of 1.57 eV, but what it does to this partly filled shell there needn't hold in HSE06.", "The remaining notes are on the crystal's structure and ground state.", "The magnetic order is undecided, since the states that were compared may fill their orbitals differently."]}, "run_times": {"this_property": ["HSE06 single point with band energies, 2 runs (16 atoms, 12 k-points, bands at 6 k-points, spin-polarised): 18 to 19 min each on 16 vCPUs (Intel Xeon).", "PBEsol+U single point, 2 runs (16 atoms, 6 k-points, spin-polarised): 21 to 63 s each on 4 vCPUs (Intel Xeon).", "PBEsol+U search for the lowest filling of the orbitals (16 atoms, 6 k-points, spin-polarised, light settings): 89 s on 4 vCPUs (Intel Xeon).", "Together these used 9.9 vCPU-hours."]}}